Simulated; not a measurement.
{"formula": "NaAmP2S6", "space_group": "P-1", "property": "band gap", "method": {"name": "HSE06, without phonons or spin–orbit coupling", "program": "our DFT code", "known_error": "We have no test on such magnets, and in our tests on four magnetic dioxides of actinides HSE06 missed the measured gap by 0.3 eV on average."}, "notes": ["The least direct gap is taken within one spin.", "With americium this gap may depend on the code: in our one test, of its diiodide, VASP's was 0.4 eV narrower than our DFT code's.", "Spin–orbit coupling, which is left out, splits a partly filled f shell, and may change this gap markedly.", "Coordinates of k are in the reciprocal axes of the conventional cell.", "The remaining notes are on the crystal's structure and ground state.", "Nearly all the compounds of Am from which the hull is built are copies of like elements' compounds, so a missing competing phase is likelier than usual.", "A partly filled 5f shell has several states in r²SCAN, and a calculation can end in one that is up to 0.1 eV per atom above the lowest, with another gap and another ranking of the magnetic orders. In our tests against measurement, r²SCAN bound trivalent americium too weakly, by about 0.8 eV for each Am atom, and tetravalent by 0.4. So it can make americium divalent where it really isn't.", "The ground state's moments on americium are the spins alone, without the orbital moments that spin–orbit coupling brings. In trivalent americium, the usual kind, the orbital moment cancels the spin, so americium may really have no moment.", "r²SCAN puts the filled 5f levels of americium too high and the empty ones too low, so the real gap may be much wider than r²SCAN's.", "r²SCAN can choose the wrong magnetic order, or give one to a crystal that really has none."], "caution": "The crystal's structure or ground state is in some doubt; see the notes after the results.", "structure": {"cell": {"a": 7.066, "b": 7.282, "c": 9.188, "alpha": 87.24, "beta": 88, "gamma": 87.74}, "sites": [["Na", "2i", 0.0262, 0.1001, 0.21], ["Am", "2i", 0.4836, 0.6183, 0.2538], ["P", "2i", 0.1427, 0.5413, 0.5321], ["P", "2i", 0.4366, 0.8927, 0.9354], ["S", "2i", 0.1366, 0.5394, 0.7518], ["S", "2i", 0.1899, 0.7854, 0.4287], ["S", "2i", 0.2117, 0.8024, 0.058], ["S", "2i", 0.3267, 0.3412, 0.4583], ["S", "2i", 0.3576, 0.3115, 0.0636], ["S", "2i", 0.3714, 0.013, 0.7411]], "relaxed_in": "r²SCAN", "starting_structure": "a guess, made by putting other elements into another crystal's structure, with its cell estimated from like compounds, by learned potentials and a fit to DFT's volumes"}, "values": {"band_gap_eV": 1.71, "gap_type": "indirect", "valence_top_at": "Γ", "conduction_bottom_at": "zone-boundary point k = (0.5, 0, 0)", "least_direct_gap_eV": 1.75, "least_direct_gap_at": "Γ", "band_gap_with_spin_orbit_eV": null}, "ground_state": {"method": "r²SCAN", "program": "our DFT code", "energy_above_hull_meV_per_atom": 0, "band_gap_eV": 0.26, "band_gap_with_spin_orbit_eV": 0.26, "magnetic_order": "ferromagnetic", "kind_of_order_is_decided_in_this_method": false}, "notes_on_the_results": {"notes": ["Both edges belong to the majority spin.", "HSE06 with spin–orbit coupling isn't set up here for magnets. The change that the coupling makes in r²SCAN would leave a gap of 1.71 eV, but what it does to this partly filled shell there needn't hold in HSE06.", "The remaining notes are on the crystal's structure and ground state.", "The magnetic order is undecided, since the lowest states are too close to rank with confidence.", "The gap depends on the order: in r²SCAN and on the same k-points, another state, with opposed spins and no net moment, has a gap that is 0.09 eV wider."]}, "run_times": {"this_property": ["Our DFT code, HSE06 single point with band energies, 2 runs (20 atoms, 18 k-points, bands at 9 k-points, spin-polarised): 10 to 17 min each on 16 vCPUs.", "Our DFT code, PBEsol+U single point, 2 runs (20 atoms, 8 k-points, spin-polarised): 35 to 90 s each on 4 vCPUs (Intel Xeon).", "Our DFT code, PBEsol+U search for the lowest filling of the orbitals (20 atoms, 8 k-points, spin-polarised, light settings): 8.0 min on 4 vCPUs (Intel Xeon).", "Together these used 7.9 vCPU-hours."]}}